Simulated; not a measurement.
{"formula": "Pd2RuO6", "space_group": "P4_2/mnm", "property": "magnetocrystalline anisotropy and orbital moments", "method": {"name": "r²SCAN with spin–orbit coupling, by second variation with a local stand-in for r²SCAN's exchange–correlation kernel in the spins' response", "program": "dft", "known_error": "On 20 ferromagnetic metals in our tests, given their measured structures and orders, it had the measured easy direction for 15 and the anisotropy constant within a factor of two for 10, but another order can reverse its sign."}, "notes": ["These values belong to the calculated collinear order, which may well not be the real one, and another order would have others.", "The finest k-mesh has 1,728 points, with 112 empty bands and a smearing of 0.1 eV.", "An element's sites are numbered as they come in the structure.", "The remaining notes are on the crystal's structure and ground state.", "Without a U, r²SCAN can turn an insulating oxide or halide with moments into a metal.", "r²SCAN can give a metal moments that are too large, or that the real one lacks, and can choose the wrong order."], "caution": "The crystal's structure or ground state is in some doubt; see the notes after the results.", "structure": {"cell": {"a": 4.542, "c": 9.316}, "sites": [["Pd", "4e", 0, 0, 0.333], ["Ru", "2a", 0, 0, 0], ["O", "4f", 0.3022, 0.3022, 0], ["O", "8j", 0.3097, 0.3097, 0.3361]], "relaxed_in": "r²SCAN", "starting_structure": "a calculated one from the Alexandria database"}, "values": {"anisotropy_constant_MJ_per_m3": null}, "ground_state": {"method": "r²SCAN", "program": "dft", "energy_above_hull_meV_per_atom": 7, "magnetic_order": "ferromagnetic", "kind_of_order_is_decided_in_this_method": false}, "notes_on_the_results": {"notes": ["None of the figures below is given as a value, since it is an oxide or a halide that comes out as a metal, which is often false and then spoils the anisotropy.", "Spin–orbit coupling is added to the collinear state by second variation. In r²SCAN the spin moments within atomic spheres are Pd 0.05, Ru 0.94, O1 0.06, O2 0.10 μB. The net spin moment gives μ₀M = 0.23 T.", "The easy axis comes out as c. Spins at right angles to it, along a, cost 0.91 meV per magnetic atom more, so K = 1.52 MJ/m³, to within about 0.13 from the k-points and their smearing.", "Orbital moments within atomic spheres, in second variation, with the spins along c and then along a, and positive where parallel to the atom's spin: Pd 0.006 and 0.002; Ru 0.008 and 0.004; O1 0.004 and 0.000; O2 0.003 and 0.003 μB.", "The remaining notes are on the crystal's structure and ground state.", "The magnetic order is undecided, since the lowest states are too close to rank with confidence.", "The ground state leaves out spin–orbit coupling, which is strong on Ru, and can change or remove the moments, and with them the order and any gap."]}, "run_times": {"this_property": ["r²SCAN single point with force-theorem magnetic anisotropy, 2 runs (18 atoms, 216 k-points, spin-polarised): 40 s and 73 s (1,728-point k-mesh for the non-self-consistent bands) on 16 vCPUs (AMD EPYC).", "pymatgen, Ewald sums of magnetic dipoles: 1 s on 4 vCPUs (AMD EPYC).", "Together these used 30 vCPU-minutes."]}}